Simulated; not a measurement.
{"formula": "BaGa2O(BO3)2", "space_group": "R32", "property": "band gap", "method": {"name": "HSE06, without phonons or spin–orbit coupling, but for the values that name the coupling", "program": "dft", "known_error": "In our tests on crystals other than halides to which it gave 4 to 6 eV, HSE06 missed 14 measured band gaps by 0.4 eV on average, nearly always too narrow, and 28 edges of absorption by as much, either way."}, "notes": ["Coordinates of k are in the reciprocal axes of the conventional cell."], "structure": {"cell": {"a": 5.034, "c": 25.68}, "sites": [["Ba", "3a", 0, 0, 0], ["Ga", "6c", 0, 0, 0.4321], ["B", "6c", 0, 0, 0.263], ["O", "3b", 0, 0, 0.5], ["O", "18f", 0.0357, 0.4297, 0.9327]], "relaxed_in": "r²SCAN", "starting_structure": "a calculated one from the Alexandria database"}, "values": {"band_gap_eV": 5.72, "gap_type": "indirect", "valence_top_at": "zone-boundary point k = (0.5, 0, 0.5)", "conduction_bottom_at": "Γ", "least_direct_gap_eV": 5.77, "least_direct_gap_at": "Γ", "band_gap_with_spin_orbit_eV": 5.72}, "ground_state": {"method": "r²SCAN", "program": "dft", "energy_above_hull_meV_per_atom": 55, "band_gap_eV": 4.55, "magnetic_order": "none"}, "notes_on_the_results": {"notes": ["Spin–orbit coupling doesn't change the gap in r²SCAN on this structure, and so is taken not to change HSE06's.", "The remaining notes are on the crystal's structure and ground state.", "The crystal lies 55 meV per atom above another structure of this formula, a measured one (COD 6000028) in space group Cmcm."]}, "run_times": {"this_property": ["HSE06 single point (12 atoms, 32 k-points): 7 s on 16 vCPUs (AMD EPYC).", "r²SCAN+SOC single point with band energies (12 atoms, 49 k-points, with a search for the band edges over many further k-points): 21 s on 16 vCPUs (AMD EPYC).", "Together these used 7.5 vCPU-minutes.", "Of these, the runs added for a study of the band edges with spin–orbit coupling (methods run: r²SCAN+SOC) used 5.6 vCPU-minutes.", "A calculation may also rest on runs that weren't added for it."]}}